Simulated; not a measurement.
{"material": "amorphous Sn₆₅In₂₄Zn₁₁ oxide", "nominal_atomic_percent": {"In": 8.66, "O": 63.9, "Sn": 23.47, "Zn": 3.97}, "how_its_cells_were_made": "The learned potential PET-MAD-S 1.6 cooled 6 melts of about 99 atoms (starting temperature 3500 to 3900 K) at 76 to 260 K/ps, with its pressure corrected to DFT's, to 45% of their starting temperature, and then to 300 K in a few ps. VASP, in r²SCAN+rVV10 without spin, then relaxed each glass's atoms and volume at 0 K. Springs kept the hot anions from pairing. So fast a quench leaves more disorder than a real glass has, and the composition may really crystallise or unmix.", "cell": "Number 2 of 6. One cell's values scatter about the glass's.", "atoms_in_the_cell": {"In": 8, "O": 62, "Sn": 23, "Zn": 4}, "structure": {"method": "A learned potential's quench, last relaxed in r²SCAN+rVV10 by our DFT code.", "cubic_cell_side_angstrom": 10.792, "positions_angstrom": {"In": [[4.05, 8.01, 4.59], [3.35, 3.95, 10.5], [8.0, 2.08, 4.28], [2.64, 1.01, 4.43], [4.57, 0.81, 10.4], [1.94, 2.18, 7.41], [0.17, 6.87, 4.02], [6.98, 3.02, 10.66]], "O": [[5.03, 7.43, 8.46], [4.35, 10.19, 1.07], [4.75, 9.28, 6.06], [1.46, 4.82, 3.78], [1.45, 7.34, 1.97], [6.42, 0.72, 4.42], [7.19, 5.95, 6.58], [4.11, 1.76, 3.25], [6.96, 4.04, 3.98], [10.21, 8.65, 8.41], [9.51, 10.43, 1.05], [10.39, 8.16, 5.88], [2.7, 3.03, 5.76], [9.91, 5.1, 10.17], [2.22, 0.27, 6.35], [10.57, 0.56, 9.26], [6.05, 7.19, 4.27], [1.11, 1.9, 3.33], [0.86, 10.08, 3.78], [3.56, 9.82, 3.5], [7.94, 7.12, 8.94], [6.32, 1.32, 1.07], [8.04, 2.49, 8.91], [3.06, 2.04, 0.46], [6.66, 4.95, 9.68], [5.65, 3.89, 6.82], [5.06, 10.08, 9.02], [4.0, 7.45, 2.46], [7.9, 9.23, 4.97], [10.75, 2.98, 7.43], [5.32, 2.5, 9.4], [1.79, 5.49, 7.27], [4.11, 4.91, 4.02], [10.23, 0.12, 6.44], [7.65, 6.57, 2.06], [2.24, 6.96, 4.72], [2.72, 0.77, 8.9], [1.29, 6.35, 9.58], [6.51, 7.64, 0.13], [9.8, 5.71, 7.31], [7.27, 8.81, 7.31], [7.8, 9.99, 9.94], [9.23, 0.55, 3.56], [9.15, 5.83, 4.58], [9.44, 3.23, 3.25], [4.38, 6.08, 6.28], [9.6, 8.35, 3.25], [5.05, 0.93, 6.83], [1.72, 4.66, 1.12], [6.65, 9.61, 2.38], [10.3, 5.45, 2.17], [3.29, 7.87, 10.67], [2.44, 8.7, 7.79], [0.08, 2.12, 0.98], [3.88, 5.22, 8.97], [4.34, 5.11, 1.12], [1.6, 3.27, 9.33], [8.3, 2.77, 6.23], [7.57, 0.6, 7.28], [7.97, 4.33, 1.02], [1.42, 10.38, 0.85], [9.64, 7.66, 0.28]], "Sn": [[9.38, 1.51, 7.67], [1.35, 1.38, 10.37], [8.43, 4.93, 2.9], [2.82, 8.97, 1.57], [0.32, 4.8, 8.5], [7.58, 8.12, 3.29], [5.21, 0.25, 2.75], [3.71, 10.28, 7.52], [9.73, 9.5, 10.11], [6.52, 10.24, 6.04], [6.38, 2.24, 7.63], [5.7, 5.57, 8.03], [2.69, 5.03, 5.56], [0.34, 6.32, 0.55], [6.5, 8.65, 9.18], [8.88, 7.5, 7.22], [9.87, 9.82, 4.74], [3.0, 7.06, 8.82], [5.85, 5.31, 5.06], [8.02, 6.15, 10.71], [0.49, 3.57, 2.45], [2.98, 5.68, 2.52], [0.07, 0.44, 2.3]], "Zn": [[7.59, 10.62, 1.01], [8.77, 4.63, 6.11], [0.71, 9.46, 7.17], [4.91, 6.91, 0.69]]}}, "density": {"method": "The volume that VASP's r²SCAN+rVV10 gave after the learned potential's quench.", "known_error": "It was 4% from the measured density (root mean square) in 45 oxide glasses and dense films.", "g_per_cm3": 6.48}, "thermal_conductivity": {"method": "Calculated by the harmonic theory of Allen and Feldman, in r²SCAN+rVV10 without spin, by our plane-wave PAW DFT code. That relaxed the cell's atoms again at its volume, to 0.003 eV/Å, and found its force constants by perturbation theory, at 500 eV and Γ. They were interpolated to 4×4×4 wavevectors, with the long-ranged forces of the Born charges. A mode's diffusivity sums its couplings to the others by the heat flux, and we gave that sum's delta function a Gaussian's standard deviation of 1.1 meV, which is four spacings of the lower half of the modes. The modes have Bose–Einstein statistics, and the structure is frozen at every temperature. Anharmonicity, the long free paths of sound waves, any electrons' heat and a film's interfaces are left out.", "known_error": "It usually reads low, and it failed its check on films. For about 55 bulk oxide glasses at room temperature, it gave a median 0.8 of the measured value, and 0.65 to 1.1 for eight in ten. About a quarter of those were measured as diffusivities, which we multiplied by our own heat capacities. For 19 oxide and nitride films the median was 0.8 too, but that range was 0.5 to 1.6, and it predicted the changes between one laboratory's films no better than assuming none. In–Zn and In–Ga–Zn oxides read 0.45 to 0.75, and no oxide of Hf or Zr could be checked. Other temperatures are nearly unchecked, and the cold values can be much lower still, as Si₃N₄'s was at 100 K.", "at_300_k_w_per_m_k": 0.791, "along_x_y_and_z_at_300_k_w_per_m_k": [0.774, 0.802, 0.796], "by_temperature_w_per_m_k": {"100 K": 0.434, "150 K": 0.577, "200 K": 0.675, "250 K": 0.743, "300 K": 0.791, "400 K": 0.849, "500 K": 0.881, "600 K": 0.9}}, "dielectric_response": {"method": "Perturbation theory in r²SCAN+rVV10 by our DFT code, on a shifted 2×2×2 mesh, with the ions' part from the harmonic modes at Γ. One soft mode can dominate that part in a cell.", "known_error": "These weren't themselves checked against measurements. In 356 oxide cells both constants were a median 2% above those of a method in VASP, whose static constant erred by about 25% against measured oxides. That one was 1.6 to 1.8 times too high for five of nine films with much La or Zr, and only 0.4 to 0.6 of the four highest measured constants, those of Nb₂O₅, SrTa₂O₆, LaLuO₃ and a bismuth borate.", "electronic_dielectric_constant": 4.28, "static_dielectric_constant": 22.7, "mean_born_charges_e": {"In": 3.33, "O": -2.08, "Sn": 4.08, "Zn": 2.13}}, "notes_on_the_results": {"remarks": ["1 of the 6 melts showed Bragg peaks at first, and ended amorphous only when cooled again, faster."]}, "run_times": ["r²SCAN+rVV10 relaxation, perturbation theory with a field and Allen–Feldman sums in our DFT code (97 atoms): 681 s on 16 vCPUs (AMD EPYC)."]}